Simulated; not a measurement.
{"formula": "Zr3Pd4Zn2", "space_group": "C2/m", "property": "plasma frequency and Fermi velocity", "method": {"name": "r²SCAN", "program": "The DFT code and BoltzTraP2 26.3.1", "known_error": "In our tests on 28 metals, its plasma frequencies missed the measured ones by 13% in the median and were mostly too high, most of all in the magnets Fe and FeSn, at 1.7 and 2.6 times the measured."}, "notes": ["BoltzTraP2 interpolated the bands from 2658 irreducible k-points. The sums over the Fermi surface are at 300 K, without spin–orbit coupling. The plasma frequency is Drude's, unscreened. All electrons are taken to have one mean free path λ, which isn't calculated. Correlations that make electrons heavier are left out."], "values": {"plasma_frequency_eV": 2.92, "rms_fermi_velocity_1e5_m_per_s": 3.0, "resistivity_times_mean_free_path_1e-16_ohm_m2": 18.6, "lowest_plasma_frequency_eV": 2.8, "highest_plasma_frequency_eV": 3.01, "resistivity_times_mean_free_path_along_best_axis_1e-16_ohm_m2": 17.1, "resistivity_times_mean_free_path_along_worst_axis_1e-16_ohm_m2": 20.5}, "structure": {"cell": {"a": 8.243, "b": 4.673, "c": 8.276, "beta": 101.34}, "sites": [["Zr", "2a", 0, 0, 0], ["Zr", "4i", 0.3728, 0, 0.2666], ["Pd", "4i", 0.0469, 0, 0.3375], ["Pd", "4i", 0.3119, 0, 0.9242], ["Zn", "4i", 0.2717, 0, 0.5983]], "relaxed_in": "r²SCAN", "starting_structure": "a calculated one from the Alexandria database"}, "ground_state": {"method": "r²SCAN", "program": "dft", "energy_above_hull_meV_per_atom": 69, "magnetic_order": "none"}, "notes_on_the_results": {"notes": ["The plasma frequency is 3.01 eV at 2° from [10−1], 2.95 along b and 2.80 along [101], with a root mean square of 2.92. On their own k-mesh, these sums have 0.63 states per eV and atom at the Fermi level.", "The resistivity times λ is 17.1 × 10⁻¹⁶ Ω m² at 2° from [10−1], 18.4 along b and 20.5 at 2° from [101], with a harmonic mean of 18.6."]}, "run_times": {"this_property": ["r²SCAN single point with band energies, 8 runs (9 atoms, 300 k-points): from 8 s (bands at 141 k-points) to 27 s (bands at 1,329 k-points) on 16 vCPUs, summing to 2.3 min.", "BoltzTraP2, band interpolation and Boltzmann transport, 4 runs (9 atoms, 6 bands): from 3 s (141 irreducible k-points) to 36 s (2,658 irreducible k-points) on 4 vCPUs (AMD EPYC), summing to 50 s.", "Together these used 40 vCPU-minutes."]}}